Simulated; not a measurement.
{"formula": "Y6CoRh5", "space_group": "Cmmm", "property": "magnetic moments under pressure", "method": {"name": "r²SCAN, from cells of slightly less and more volume with the shape and atoms relaxed, at 0 K", "program": "dft", "known_error": "In our tests of r²SCAN on three strongly magnetic metals, the net moment's fall with pressure was within 12% of the measured one in two of them, but three times too small in YFe₂, and in 29 crystals whose d ln m/d ln V was 1 or more, another meta-GGA found no magnetic order in half, and typically differed by a factor of two in the rest."}, "notes": ["The remaining notes are on the crystal's structure and ground state.", "r²SCAN puts the magnetic metals Cr, Fe and Co too low in energy beside many of their compounds, so one that has been made can seem unstable, most of all where that element is among its competing phases.", "r²SCAN can give a metal moments that are too large, or that the real one lacks, and can choose the wrong order."], "values": {"log_moment_slope_with_log_volume": 1.99, "hydrostatic_bulk_modulus_GPa": 108}, "structure": {"cell": {"a": 4.829, "b": 14.476, "c": 6.831}, "sites": [["Y", "4k", 0, 0, 0.2492], ["Y", "8n", 0, 0.3337, 0.2493], ["Co", "2b", 0.5, 0, 0], ["Rh", "2c", 0.5, 0, 0.5], ["Rh", "4i", 0, 0.166, 0], ["Rh", "4j", 0, 0.1676, 0.5]], "relaxed_in": "r²SCAN", "starting_structure": "a calculated one from the Alexandria database"}, "ground_state": {"method": "r²SCAN", "program": "dft", "energy_above_hull_meV_per_atom": 17, "magnetic_order": "ferromagnetic"}, "notes_on_the_results": {"notes": ["With 2% less and more volume (steps of 0.02 in ln V), and the shape and atoms relaxed, in the same magnetic order, the pressure changes by +2.25 and −2.07 GPa, which is a bulk modulus of 108 GPa. Each 1% of volume changes a by 0.34%, b by 0.34% and c by 0.32%.", "The integral of the spin density's size, which is 0.30 μB per atom, changes by −3.87% when squeezed and by +4.09% when stretched, so d ln m/d ln V is 1.99. The net moment changes by +0.026 and −0.030 μB per formula unit."]}, "run_times": {"this_property": ["r²SCAN relaxation in a fixed cell, 8 runs (12 atoms, 420 k-points, spin-polarised): from 18 s (1 step) to 93 s (3 steps) on 16 vCPUs, summing to 7.1 min."]}}